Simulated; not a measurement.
{"material": "amorphous Ge₄₆Se₄₀S₁₄", "family": "infrared chalcogenide glasses", "design": {"base": "Ge", "second": "S", "second_percent": 14, "third": "Se", "third_percent": 40, "fourth": null, "fourth_percent": 0}, "nominal_atomic_percent": {"Ge": 46.0, "S": 14.0, "Se": 40.0}, "method": "One cell of this glass, which learned potentials quenched from the melt and DFT then relaxed. One cell's values scatter about the glass's. The melts were cooled under a load, which was chosen to bring six trial glasses near their measured densities. So fast a quench leaves more disorder than a real glass has, and the composition may really crystallise or unmix. VASP then calculated the cells in r²SCAN+rVV10 at one k-point, without spin. A cell counts as relaxed if no force is over 0.15 eV/Å. A learned potential proposes how the ions follow a strain or a field, and directions in which it slides are pinned. That can leave one cell's modulus a fifth too high. The moduli are Voigt's averages, an upper bound. Neighbours are counted within 0.4 Å of the sum of their covalent radii but not across four-membered rings, and their means are over the atoms. The mean bond length averages each kind of bond's median. The formation energy is from the elements' crystals and molecules, whose runs had their own cutoff and k-meshes, with no correction. The electrons' responses are plain r²SCAN's. The spectrum is of independent electrons on a finer mesh, with the empty bands raised by HSE06's shift. Tauc's line is fitted where α is 100,000 to 400,000 per cm. The index is at 1550 nm, from that spectrum alone. The index leaves out the defects' absorption, below the Tauc gap or under 0.25 eV in r²SCAN. A nearly gapless cell's index can be a fifth from the others'.", "check_against_measurements": {"summary": "Against measurements on chalcogenide films and glasses, this method's mean error, and its root-mean-square error in a change, were: density 3% low and 4% (32 cases, and 1 with no value); Young's modulus 14% low and 20% (32 cases); index 7% high and 11% (18 cases); dielectric constant κ 4% high and 24% (8 cases, and 2 with no value); Tauc gap 22% low and 29% (27 cases). Over amorphous materials of all sorts, they were 1% high and 2% for 50 bond lengths, and 1% high and 13% for 53 coordination numbers. Between like materials the Tauc gap did no better than predicting no change. There were too few cases to judge dielectric constant κ. No formation energy or thermal conductivity was compared.", "properties": {"density": {"bar": "met", "least_change_taken_as_resolved": "10%"}, "Young's modulus": {"bar": "missed, with an error in a change of 20%, against a bar of 13% and 44% for predicting no change", "least_change_taken_as_resolved": "22%"}, "refractive index": {"bar": "missed, with an error in a change of 11%, against a bar of 3.5% and 22% for predicting no change", "least_change_taken_as_resolved": "13%"}, "mean bond length": {"bar": "missed, with an error in a change of 2.7% among films, against a bar of 2% and 22% for predicting no change", "least_change_taken_as_resolved": "4%"}, "mean coordination number": {"bar": "missed, with an error in a change of 13% (15% among films), against a bar of 10% and 69% for predicting no change", "least_change_taken_as_resolved": "17%"}}, "failed": {"Tauc gap, between like materials": "an error in a change of 29%, against a bar of 9% and 24% for predicting no change"}}, "atoms_in_the_cell": {"Ge": 46, "S": 14, "Se": 40}, "density_g_per_cm3": 4.352, "youngs_modulus_gpa": 24.942, "mean_coordination": 2.92, "mean_bond_length_angstrom": 2.482, "formation_energy_ev_per_atom": -0.159, "bulk_modulus_gpa": 17.386, "shear_modulus_gpa": 9.89, "failures": [], "structure_from_the_learned_potential": {"cubic_cell_side_angstrom": 13.749, "positions_angstrom": {"Ge": [[5.787, 12.14, 13.662], [13.549, 8.855, 6.714], [3.582, 9.327, 0.953], [10.401, 5.252, 6.042], [2.743, 2.548, 0.099], [2.723, 6.89, 8.556], [11.467, 3.878, 10.994], [3.138, 4.715, 5.366], [12.558, 9.31, 9.021], [2.488, 12.022, 11.879], [3.81, 1.639, 4.282], [6.585, 0.046, 6.283], [0.978, 5.848, 5.073], [5.934, 4.044, 13.674], [11.209, 8.08, 12.061], [7.909, 3.307, 10.39], [12.958, 1.252, 9.681], [9.656, 13.724, 4.018], [7.947, 7.407, 7.726], [3.995, 7.0, 1.822], [5.876, 4.068, 8.164], [9.55, 8.476, 4.841], [6.551, 9.326, 2.606], [10.595, 2.141, 7.68], [7.085, 6.052, 4.422], [12.081, 9.457, 4.699], [1.616, 12.426, 7.882], [7.926, 0.998, 0.667], [0.513, 4.011, 2.401], [9.024, 11.966, 2.325], [4.271, 5.053, 10.905], [8.51, 6.103, 12.298], [2.42, 5.093, 0.981], [4.244, 12.356, 7.8], [2.298, 9.086, 4.147], [12.71, 11.272, 11.966], [12.975, 12.426, 4.881], [0.55, 1.79, 6.736], [11.224, 1.426, 11.648], [6.745, 10.257, 10.326], [13.094, 4.661, 12.773], [10.219, 10.169, 9.546], [13.043, 1.565, 0.425], [9.193, 11.23, 12.894], [6.985, 3.295, 3.141], [2.081, 7.603, 11.501]], "S": [[0.71, 2.743, 12.529], [9.342, 8.679, 10.991], [12.034, 9.683, 13.387], [13.283, 4.273, 4.468], [11.758, 11.233, 6.289], [10.558, 6.532, 13.456], [2.9, 2.65, 6.291], [12.061, 0.315, 7.822], [0.143, 10.748, 10.152], [5.823, 2.147, 1.372], [10.15, 12.834, 0.614], [13.3, 10.898, 3.326], [2.39, 4.888, 9.742], [6.027, 5.805, 9.757]], "Se": [[0.531, 7.58, 3.463], [5.786, 9.771, 13.736], [12.144, 4.016, 1.164], [4.068, 7.547, 4.169], [10.435, 7.535, 7.138], [12.623, 3.595, 8.894], [3.673, 13.102, 0.076], [9.022, 9.603, 2.138], [0.345, 12.79, 13.071], [8.295, 10.802, 8.385], [2.066, 9.768, 6.425], [9.159, 1.969, 2.745], [9.464, 1.379, 9.849], [5.814, 0.343, 8.48], [7.171, 12.72, 11.849], [9.577, 6.192, 3.784], [2.925, 10.846, 2.663], [0.409, 6.46, 7.323], [4.662, 2.897, 11.801], [6.132, 2.167, 5.22], [7.933, 4.974, 6.853], [10.693, 12.14, 10.968], [1.997, 9.697, 12.989], [12.67, 7.314, 10.351], [4.622, 10.442, 9.202], [4.503, 5.89, 6.89], [6.462, 6.936, 1.739], [5.231, 12.024, 5.567], [1.556, 1.034, 9.047], [9.635, 5.206, 10.156], [4.043, 4.007, 3.309], [8.956, 13.499, 6.275], [7.101, 8.403, 5.498], [4.237, 6.837, 12.44], [8.333, 3.558, 12.91], [0.719, 6.524, 13.474], [1.352, 13.393, 5.526], [1.091, 1.687, 2.265], [11.93, 0.619, 4.021], [6.747, 12.792, 2.083]]}}, "structure_relaxed_by_dft": {"cubic_cell_side_angstrom": 13.84, "positions_angstrom": {"Ge": [[5.892, 12.139, 13.762], [0.023, 8.896, 6.733], [3.678, 9.169, 1.0], [10.464, 5.449, 6.335], [2.528, 2.678, 0.19], [2.773, 6.858, 8.581], [11.446, 3.911, 11.04], [3.093, 4.689, 5.323], [12.709, 9.423, 9.034], [2.566, 12.095, 12.045], [3.806, 1.568, 4.24], [6.592, 0.1, 6.265], [0.927, 5.826, 5.068], [5.98, 4.175, 13.821], [11.315, 8.169, 12.128], [7.899, 3.412, 10.444], [12.954, 1.202, 9.769], [9.702, 0.055, 4.026], [7.894, 7.399, 7.781], [4.329, 6.721, 1.558], [5.914, 4.075, 8.21], [9.614, 8.664, 5.035], [6.74, 9.435, 2.676], [10.644, 2.173, 7.728], [7.171, 6.266, 4.314], [12.155, 9.474, 4.857], [1.633, 12.446, 7.959], [7.981, 1.085, 0.688], [0.271, 4.019, 2.366], [9.194, 12.148, 2.334], [4.307, 5.107, 10.956], [8.586, 6.202, 12.37], [2.18, 5.185, 1.12], [4.255, 12.463, 7.82], [2.53, 8.962, 4.177], [12.869, 11.35, 12.066], [12.965, 12.472, 4.924], [0.511, 1.711, 6.746], [11.098, 1.477, 11.705], [6.811, 10.317, 10.387], [13.099, 4.645, 12.779], [10.352, 10.273, 9.613], [13.067, 1.487, 0.333], [9.334, 11.347, 13.01], [6.975, 3.398, 3.154], [2.099, 7.689, 11.554]], "S": [[0.633, 2.745, 12.549], [9.443, 8.826, 11.094], [12.19, 9.742, 13.471], [13.236, 4.317, 4.489], [11.739, 11.324, 6.351], [10.64, 6.602, 13.506], [2.83, 2.582, 6.222], [12.027, 0.297, 7.911], [0.208, 10.83, 10.25], [5.877, 2.23, 1.378], [10.263, 13.036, 0.593], [13.211, 10.935, 3.363], [2.407, 4.888, 9.839], [6.012, 5.874, 9.732]], "Se": [[0.563, 7.65, 3.582], [5.915, 9.78, 0.063], [12.044, 3.927, 1.037], [4.171, 7.296, 3.986], [10.419, 7.747, 7.367], [12.635, 3.563, 8.945], [3.816, 13.175, 0.118], [9.208, 9.806, 2.236], [0.397, 12.824, 13.271], [8.387, 10.952, 8.513], [2.38, 9.672, 6.461], [9.201, 2.06, 2.772], [9.395, 1.403, 9.91], [5.844, 0.359, 8.485], [7.256, 12.7, 11.892], [9.77, 6.325, 4.045], [3.03, 10.75, 2.697], [0.439, 6.46, 7.35], [4.721, 3.017, 11.975], [6.095, 2.225, 5.249], [7.967, 4.94, 6.93], [10.85, 12.252, 11.092], [2.112, 9.723, 13.116], [12.749, 7.417, 10.397], [4.665, 10.571, 9.245], [4.478, 5.831, 6.875], [7.13, 7.152, 1.867], [5.209, 12.178, 5.561], [1.483, 0.956, 9.077], [9.649, 5.27, 10.176], [3.981, 3.926, 3.28], [8.953, 13.609, 6.264], [7.099, 8.502, 5.626], [4.314, 6.981, 12.388], [8.387, 3.684, 12.978], [0.658, 6.479, 13.474], [1.292, 13.36, 5.58], [0.989, 1.707, 2.248], [11.99, 0.643, 4.109], [6.864, 12.94, 2.057]]}}, "run_times": ["melt and quench on a learned NEP in LAMMPS, and an anneal on PET-MAD-S 1.6, 6 runs (100 atoms): 1,077 to 1,409 s each on 4 vCPUs (AMD EPYC).", "r²SCAN+rVV10 relaxation in VASP, 6 runs (100 atoms): 489 to 880 s each on 16 vCPUs (AMD EPYC, Intel Xeon).", "r²SCAN response to a field in VASP, 4 runs (100 atoms): 1,131 to 3,412 s each on 16 vCPUs (AMD EPYC, Intel Xeon).", "r²SCAN+rVV10 force constants in VASP, 4 runs (100 atoms): 390 to 745 s each on 16 vCPUs (AMD EPYC, Intel Xeon).", "r²SCAN+rVV10 elastic constants in VASP, 6 runs (100 atoms): 693 to 1,191 s each on 16 vCPUs (AMD EPYC, Intel Xeon).", "HSE06 levels in VASP, 4 runs (100 atoms): 198 to 324 s each on 16 vCPUs (AMD EPYC).", "r²SCAN optical spectrum in VASP, 4 runs (100 atoms): 396 to 619 s each on 16 vCPUs (AMD EPYC, Intel Xeon)."]}